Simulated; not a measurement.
{"formula": "Cu2VO5", "space_group": "Pnnm", "property": "dielectric response", "method": {"name": "r²SCAN finite displacements for the vibrations and the Born charges, by forces and Berry phases, and HSE06 perturbation theory for the electronic permittivity, at 0 K, in its magnetic order", "program": "dft", "known_error": "In our tests of this method on magnetic insulators in which HSE06 gave a value, most of them with a U, the electronic permittivity was typically 5% from the measured one (12 crystals, whose mean errors reached 10%), and the static one typically 7% (15, many measured at room temperature, whose mean errors reached 21%)."}, "notes": ["Perturbation theory here doesn't take r²SCAN with spin, so the electronic permittivity is HSE06's, on the same structure.", "The indices and the reflectance, at normal incidence, hold well below the gap and above the vibrations, and the polarisability is by Clausius and Mossotti's relation. A single permittivity is a mean over directions, and the single index and the reflectance follow from the mean electronic permittivity. The principal indices are listed lowest first, and the birefringence is their spread.", "Tensors have x along a and y in the plane of a and b, and a Born tensor is that of the atom at its site's listed position, with a row for each direction of the field. An element's sites are numbered in the structure's order.", "The listed frequencies are harmonic, at Γ and transverse, with each degenerate set given once, and a negative one is imaginary. Stability away from Γ wasn't calculated.", "The remaining notes are on the crystal's structure and ground state.", "r²SCAN can choose the wrong magnetic order, or give one to a crystal that really has none."], "caution": "Some of these results are doubtful; see the notes after them.", "values": {"static_permittivity": null, "electronic_permittivity": 5.99, "ionic_permittivity": null, "refractive_index": 2.45, "principal_refractive_indices": [2.106, 2.524, 2.677], "birefringence": 0.572, "reflectance_below_the_gap": 0.176, "electronic_polarisability_Å3_per_formula_unit": 15.5, "static_permittivity_tensor": null, "electronic_permittivity_tensor": [[7.17, 0, 0], [0, 4.43, 0], [0, 0, 6.37]], "born_charges_e": [{"site": "Cu1", "mean": 2.14, "tensor": [[1.1, -1.29, 0], [-0.31, 1.57, 0], [0, 0, 3.74]]}, {"site": "Cu2", "mean": 2.52, "tensor": [[2.83, -2.19, 0], [0.37, 1.84, 0], [0, 0, 2.89]]}, {"site": "V", "mean": 3.52, "tensor": [[1.82, 0.36, 0], [1.74, 4.45, 0], [0, 0, 4.3]]}, {"site": "O1", "mean": -0.02, "tensor": [[1.03, 1.19, 0], [0.52, -0.29, 0], [0, 0, -0.8]]}, {"site": "O2", "mean": -1.81, "tensor": [[-0.86, -0.08, 0], [0.79, -2.29, 0], [0, 0, -2.29]]}, {"site": "O3", "mean": -2.66, "tensor": [[-4.23, 1.64, 0], [-2.32, -2.99, 0], [0, 0, -0.77]]}, {"site": "O4", "mean": -1.84, "tensor": [[-0.84, 0.59, -0.06], [-0.18, -1.15, 0.76], [1.77, 0.32, -3.54]]}], "infrared_active_frequencies_cm-1": [37, 81, 90, 94, 108, 117, 137, 152, 168, 196, 226, 239, 246, 267, 272, 303, 322, 346, 346, 370, 371, 402, 421, 458, 486, 524, 596, 600, 624, 682, 689, 737, 746, 820, 891, 901], "permittivity_that_each_adds": null, "other_optical_frequencies_cm-1": [-109, -41, 37, 80, 91, 95, 119, 124, 125, 131, 146, 154, 164, 166, 189, 190, 204, 215, 221, 230, 235, 236, 254, 255, 256, 271, 284, 287, 298, 310, 312, 315, 359, 360, 380, 396, 427, 432, 453, 462, 464, 465, 513, 573, 574, 624, 633, 636, 725, 770, 774, 811, 817, 829, 837, 893, 905], "highest_polar_longitudinal_frequency_cm-1": 922}, "structure": {"cell": {"a": 8.072, "b": 9.13, "c": 5.629}, "sites": [["Cu", "4e", 0, 0, 0.248], ["Cu", "4g", 0.3557, 0.1005, 0], ["V", "4g", 0.2685, 0.7449, 0], ["O", "4g", 0.1259, 0.07, 0], ["O", "4g", 0.3705, 0.5712, 0], ["O", "4g", 0.4069, 0.8947, 0], ["O", "8h", 0.1501, 0.7548, 0.2415]], "relaxed_in": "r²SCAN", "starting_structure": "a calculated one from the Alexandria database"}, "ground_state": {"method": "r²SCAN", "program": "dft", "energy_above_hull_meV_per_atom": 53, "magnetic_order": "antiferromagnetic"}, "notes_on_the_results": {"notes": ["Those differ slightly, which adds to the error of any difference between the runs, and can by itself fail a check.", "The static permittivity is too unsure to count as a result. A vibration at Γ is imaginary, at 109i cm⁻¹, so in r²SCAN the crystal would distort, unless zero-point motion or heat holds it. The ions' response holds only at a minimum. Moving the atoms along the vibration at 109i cm⁻¹ would lower the space group to P2_1/c. As calculated, the static permittivity would be 13.3 along a, 8.69 along b and 44.2 along c, with a mean of 22.1.", "The lowest optical vibration's kinetic energy is 68% O and 32% Cu, and the highest one's 87% O and 13% V.", "By site, the lowest vibration's kinetic energy is 36% O3, 32% O4 and 31% Cu2.", "Where the gap without exact exchange is narrow or closed, as it is here, HSE06's electronic permittivity can be far off.", "Whether it has a gap depends on its magnetic state, since it is a metal in at least one other that was tried.", "The structure's symmetry forbids piezoelectricity.", "For comparison, the crystal was relaxed again and calculated wholly in PBEsol, with a U of 7 eV on Cu and 2.4 eV on V. Its volume there is 1.9% larger. Its gap on the k-mesh is then 0.47 eV. That gives a mean electronic permittivity of 9.13 and no firm static one, with the lowest vibration at 93i cm⁻¹. That relaxation, and any run in PBEsol with phonons or Berry phases, count in this record's times, but not in its values.", "The remaining notes are on the crystal's structure and ground state.", "Without a U, the gap in r²SCAN of a compound with moments on an open d shell can be several times too narrow."]}, "run_times": {"this_property": ["r²SCAN finite-difference Γ-point phonons with their ground state (32 atoms, 90 k-points, spin-polarised): 79 min on 16 vCPUs (Intel Xeon).", "r²SCAN single point with Berry-phase polarisation, 24 runs (32 atoms, 140 k-points, spin-polarised): 60 s to 5.0 min each on 16 vCPUs, summing to 69 min.", "r²SCAN single point with Berry-phase polarisation, 6 runs (32 atoms, 140 k-points, spin-polarised): 9.8 to 18 min each on 16 vCPUs (Intel Xeon), summing to 79 min.", "HSE06 single point (32 atoms, 24 k-points, spin-polarised): 4.6 min on 16 vCPUs (Intel Xeon).", "HSE06 DFPT permittivity and Born charges with their ground state (32 atoms, 24 k-points, further k-points of its own for the field's response, spin-polarised): 32 min on 32 vCPUs (Intel Xeon).", "PBEsol+U single point, 2 runs (32 atoms, 24 k-points, spin-polarised): 35 to 43 s each on 4 vCPUs (AMD EPYC).", "PBEsol+U single point, 2 runs (32 atoms, spin-polarised): 42 s (96 k-points) and 42 s (90 k-points) on 16 vCPUs (AMD EPYC).", "PBEsol+U search for the lowest filling of the orbitals (32 atoms, 8 k-points, spin-polarised, light settings): 9.2 min on 4 vCPUs (AMD EPYC).", "PBEsol+U relaxation (32 atoms, 54 k-points, spin-polarised, 7 steps): 50 s on 16 vCPUs (AMD EPYC).", "PBEsol+U single point with band energies, 3 runs (32 atoms, 90 k-points, spin-polarised): from 41 s (bands at 7 k-points) to 90 s (bands at 88 k-points) on 16 vCPUs (AMD EPYC), summing to 3.2 min.", "PBEsol+U DFPT Γ-point phonons, permittivity and Born charges with their ground state (32 atoms, 90 k-points, 360-point k-mesh for the field's response in a reduced basis, spin-polarised): 4.0 h on 32 vCPUs (Intel Xeon).", "Together these used 209 vCPU-hours."]}}